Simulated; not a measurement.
{"title": "The resistivity that dilute Ti adds to Mo3Si", "method": "Plane-wave PAW DFT in our DFT code, at 570 eV with a Fermi–Dirac smearing of 0.1 eV. In a small cell of 64 sites, r²SCAN relaxed each defect from one or more shaken starts with no symmetry, and the lowest end was searched for lower electronic and magnetic states in each functional but LAK, which is run without spin, and only where r²SCAN finds no moment. A moment that gains under 0.01 eV is dropped. That form, and up to two within 0.2 eV of it, were then relaxed with their symmetry held in a large cell of 216 sites at the crystal's own lattice, which chose between them. The resistivity is that of a lone defect in the infinite metal, to all orders in the large cell's self-consistent potential (on 3×3×3 k-points), and is averaged over its equivalent sites and orientations. One at.% is one defect for each 100 of the crystal's atoms. PBEsol, RPBE and LAK take the same structure, scaled to their own volume of the crystal. It's the cold, dilute limit, with no phonons, clusters or Kondo effect, and with no spin–orbit coupling unless that is named.", "our tests": "In our r²SCAN tests on about ten symmetric defects in six good metals, a denser mesh or a smearing of 0.04 eV changed the resistivity by at most 2%, and a cell of half the size by at most 4% (or 5% for one very weak scatterer). On 28 impurities' places, about twice as many fresh starts of the same kinds found nothing lower by more than about 0.01 eV, but other kinds of start often did. The functionals' spread is no bound on the error. Where H, B, C, N, O, F, P, S, Cl or Ar stands for a host atom, it was also searched from farther off that site. That found a lower form or pair at about one site in five, as their records say. Other guests had that search only in a few roomy hosts. About 600 of the searched sites also had a wider search in VASP, which led to a still lower form or pair at about 4% of them, so some of the rest probably have one too.", "lab check": "This method passed its lab check on elemental metals. The main method differed from the measured residual resistivities of 67 solutes and vacancies, in 12 elemental metals, by 30% on average, where our limit for passing is 35%. The 6 vacancies were off by a factor of 1.6 on average (5 too high), and the 12 solutes in cobalt by a factor of 1.6 on average (11 too low). The worst was a magnetic solute, too low by a factor of 4.9 in r²SCAN, but within a quarter in three other functionals. The main method differed from 6 less certain values, among them Ru's only two, by a factor of 2.3 on average. We found no measurement for Rh, Ir or a compound.", "host": {"formula": "Mo3Si", "structure": "A15", "space group": "Pm-3n (223)", "a, b and c in r²SCAN, Å": [4.884, 4.884, 4.884]}, "defects": [{"defect": "Ti on the Si site", "the added resistivity in the dilute limit, in µΩ·cm per at.%, as a mean over directions": {"r²SCAN": 8.83, "PBEsol": 9.51, "RPBE": 9.11, "LAK": 8.31}, "the methods' range, as % of their mean": 13, "that resistivity from the small cell, in r²SCAN": {"relaxed": 8.91, "with the host's atoms left on their sites": 8.97}, "the relaxed defect, in r²SCAN": {"nearest atoms' distances from it, Å (and those of their sites in the perfect crystal)": ["12 Mo at 2.77 (2.73)"], "largest move of a host atom, Å": 0.04, "swelling of the crystal at a fixed number of sites, Å³, from the stress": 5.5, "Bader charge, e": 1.22, "host atoms' median Bader charges, e": {"Si": -0.62, "Mo": 0.2}}, "search": {"starts": 1}}, {"defect": "Ti on the Mo site", "the added resistivity in the dilute limit, in µΩ·cm per at.%, as a mean over directions": {"r²SCAN": 3.36, "PBEsol": 3.22, "RPBE": 3.36, "LAK": 3.74}, "the methods' range, as % of their mean": 15, "that resistivity from the small cell, in r²SCAN": {"relaxed": 3.27, "with the host's atoms left on their sites": 3.4}, "the relaxed defect, in r²SCAN": {"nearest atoms' distances from it, Å (and those of their sites in the perfect crystal)": ["2 Mo at 2.42 (2.44)", "4 Si at 2.71 (2.73)", "8 Mo at 2.99 (2.99)"], "largest move of a host atom, Å": 0.02, "swelling of the crystal at a fixed number of sites, Å³, from the stress": -0.1, "Bader charge, e": 1.21, "host atoms' median Bader charges, e": {"Si": -0.61, "Mo": 0.2}}, "search": {"starts": 1}}], "where it sits": {"about": "Each place's energy over the lowest one's, in eV, with any host atom that it replaces returned to the crystal. Vibrations are left out, and this doesn't say how much dissolves. The energies depend on the host's chemical potentials, and are given at the two outer bounds, where one of its own point defects costs nothing. A compound that forms a second phase first can stop an eV or more short of either. A functional is left out if those defects lack it, or if in it they would form by themselves. A place that is lowest at both bounds is lowest at any composition, and otherwise these don't settle it.", "at the bound that is rich in Mo": {"on the Si site": {"r²SCAN": 0.0, "PBEsol": 0.0, "RPBE": 0.0}, "on the Mo site": {"r²SCAN": 0.27, "PBEsol": 0.23, "RPBE": 0.21}}, "at the bound that is rich in Si": {"on the Si site": {"r²SCAN": 3.63, "PBEsol": 3.49, "RPBE": 3.26}, "on the Mo site": {"r²SCAN": 0.0, "PBEsol": 0.0, "RPBE": 0.0}}, "halfway between those": {"on the Si site": {"r²SCAN": 1.68, "PBEsol": 1.63, "RPBE": 1.52}, "on the Mo site": {"r²SCAN": 0.0, "PBEsol": 0.0, "RPBE": 0.0}}}, "series": ["The resistivity of Ti in place of an atom in conductors for wiring", "The resistivity of foreign atoms on the Si site of Mo3Si", "The resistivity of foreign atoms on the Mo site of Mo3Si"], "structures, in r²SCAN": {"crystal": {"primitive vectors, Å": [[4.8844, 0.0, 0.0], [0.0, 4.8844, 0.0], [0.0, 0.0, 4.8844]], "atoms, Å": ["Si 0 0 0", "Si 2.4422 2.4422 2.4422", "Mo 2.4422 0 3.6633", "Mo 2.4422 0 1.2211", "Mo 0 1.2211 2.4422", "Mo 0 3.6633 2.4422", "Mo 1.2211 2.4422 0", "Mo 3.6633 2.4422 0"], "supercell, in primitive vectors": [[3, 0, 0], [0, 3, 0], [0, 0, 3]]}, "Ti on the Si site": {"place in the crystal, Å": [0.0, 0.0, 0.0], "nearest atoms, from there": ["Ti 0 0 0", "Mo 2.48 0 1.225", "Mo 0 1.225 2.48", "Mo 1.225 2.48 0", "Mo 2.48 0 -1.225", "Mo 0 1.225 -2.48", "Mo 0 -1.225 2.48", "Mo 1.225 -2.48 0", "Mo 0 -1.225 -2.48", "Mo -2.48 0 1.225", "Mo -1.225 2.48 0", "Mo -2.48 0 -1.225", "Mo -1.225 -2.48 0", "Si 2.444 2.444 2.444", "Si 2.444 2.444 -2.444", "Si 2.444 -2.444 2.444", "Si 2.444 -2.444 -2.444", "Si -2.444 2.444 2.444", "Si -2.444 2.444 -2.444", "Si -2.444 -2.444 2.444", "Si -2.444 -2.444 -2.444"]}, "Ti on the Mo site": {"place in the crystal, Å": [2.442, 0.0, 3.663], "nearest atoms, from there": ["Ti 0 0 0", "Mo 0 0 -2.424", "Mo 0 0 2.424", "Si 0 2.427 -1.216", "Si -2.427 0 1.216", "Si 0 -2.427 -1.216", "Si 2.427 0 1.216", "Mo -2.443 1.222 -1.222", "Mo -1.222 2.443 1.222", "Mo 1.222 2.443 1.222", "Mo -2.443 -1.222 -1.222", "Mo -1.222 -2.443 1.222", "Mo 1.222 -2.443 1.222", "Mo 2.443 1.222 -1.222", "Mo 2.443 -1.222 -1.222", "Si -2.441 0 -3.659", "Si 0 2.441 3.659", "Si 0 -2.441 3.659", "Si 2.441 0 -3.659"]}}, "run_times": ["r²SCAN relaxation of the perfect crystal in our DFT code (8 atoms): 7 s on 8 vCPUs (AMD EPYC).", "r²SCAN relaxations from several starts, without symmetry, in our DFT code, 2 runs (64 atoms): 498 to 563 s each on 16 vCPUs (AMD EPYC, Intel Xeon 6975P-C).", "r²SCAN search for lower electronic states in our DFT code, 2 runs (64 atoms): 482 to 856 s each on 16 vCPUs (AMD EPYC, Intel Xeon 6975P-C).", "PBEsol stresses of the perfect crystal, for its volume, in our DFT code (8 atoms): 12 s on 8 vCPUs (AMD EPYC).", "PBEsol search for lower electronic states in our DFT code, 2 runs (64 atoms): 151 to 233 s each on 16 vCPUs (AMD EPYC, Intel Xeon).", "RPBE stresses of the perfect crystal, for its volume, in our DFT code (8 atoms): 12 s on 8 vCPUs (AMD EPYC).", "RPBE search for lower electronic states in our DFT code, 2 runs (64 atoms): 208 to 268 s each on 16 vCPUs (Intel Xeon 6975P-C, Intel Xeon Platinum 8488C).", "r²SCAN relaxation in our DFT code, 2 runs (216 atoms): 114 to 429 s each on 16 vCPUs (AMD EPYC, Intel Xeon 6975P-C).", "r²SCAN residual resistivity in our DFT code, 6 runs (64 to 216 atoms): 94 to 801 s each on 16 vCPUs (AMD EPYC, Intel Xeon, Intel Xeon 6975P-C, Intel Xeon Platinum 8375C).", "PBEsol residual resistivity in our DFT code, 2 runs (216 atoms): 208 to 635 s each on 16 vCPUs (AMD EPYC 9R45, Intel Xeon 6975P-C).", "RPBE residual resistivity in our DFT code, 2 runs (216 atoms): 631 to 713 s each on 16 vCPUs (Intel Xeon, Intel Xeon 6975P-C).", "LAK stresses of the perfect crystal, for its volume, in our DFT code (8 atoms): 23 s on 8 vCPUs (AMD EPYC).", "LAK residual resistivity in our DFT code, 2 runs (216 atoms): 1,457 to 1,921 s each on 16 vCPUs (Intel Xeon).", "r²SCAN single point on the perfect supercell in our DFT code, 2 runs (64 to 216 atoms): 10 to 45 s each on 16 vCPUs (AMD EPYC).", "PBEsol single point on the perfect supercell in our DFT code (216 atoms): 26 s on 16 vCPUs (AMD EPYC).", "RPBE single point on the perfect supercell in our DFT code (216 atoms): 36 s on 16 vCPUs (AMD EPYC).", "r²SCAN stresses of the perfect crystal, for its volume, in our DFT code (8 atoms): 22 s on 8 vCPUs (AMD EPYC)."]}